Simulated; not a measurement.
{"formula": "TlBiCdCl6", "space_group": "P-31c", "property": "effective masses", "method": {"name": "r²SCAN+rVV10 without spin–orbit coupling or phonons, as the bare bands' conductivity masses, averaged over each edge's carriers at 300 K", "program": "The DFT code and BoltzTraP2 26.3.1", "known_error": "Without spin–orbit coupling, masses in compounds of Tl, Pb, Bi, Po or At can be far off, and in our tests on two lead chalcogenides were about four times the measured ones or more."}, "notes": ["A carrier's mass is the harmonic mean over directions.", "The distance to the next band is the least at one k-point, among the states within 0.1 eV of the edge.", "Spin–orbit coupling on its heavy atoms can change the masses markedly.", "The remaining notes are on the crystal's structure and ground state.", "Without spin–orbit coupling, the gap in r²SCAN+rVV10 of a compound of Pb, Bi or Po can be far wider than the real one, as it is in PbTe and Bi₂Te₃.", "With spin–orbit coupling a gap in r²SCAN+rVV10 is usually too narrow, so it needn't be nearer the real one than the gap without."], "values": {"electron_mass_mₑ": 1.1, "electron_masses_by_direction_mₑ": {"in the ab plane": 1.1, "along c": 1.1}, "electron_density_of_states_mass_mₑ": 3.7, "effective_density_of_conduction_states_at_300_K_per_cm3": 1.8e+20, "conduction_bottom_at": "Γ", "distance_to_the_next_conduction_band_eV": 0.0, "hole_mass_mₑ": 1.4, "hole_masses_by_direction_mₑ": {"in the ab plane": 1.5, "along c": 1.1}, "hole_density_of_states_mass_mₑ": 1.3, "effective_density_of_valence_states_at_300_K_per_cm3": 3.7e+19, "valence_top_at": "Γ", "distance_to_the_next_valence_band_eV": 0.22}, "structure": {"cell": {"a": 6.959, "c": 13.287}, "sites": [["Tl", "2b", 0, 0, 0], ["Bi", "2c", "1/3", "2/3", 0.25], ["Cd", "2d", "2/3", "1/3", 0.25], ["Cl", "12i", 0.0096, 0.3785, 0.6343]], "relaxed_in": "r²SCAN+rVV10", "starting_structure": "a calculated one from the Alexandria database"}, "ground_state": {"method": "r²SCAN+rVV10", "program": "dft", "energy_above_hull_meV_per_atom": 31, "magnetic_order": "none"}, "run_times": {"this_property": ["r²SCAN+rVV10 single point with band energies, 6 runs (18 atoms, 32 k-points): from 5 s (bands at 12 k-points) to 32 s (bands at 320 k-points) on 16 vCPUs (AMD EPYC), summing to 1.7 min.", "BoltzTraP2, band interpolation and Boltzmann transport (18 atoms, 8 bands, 247 irreducible k-points): 19 s on 4 vCPUs (AMD EPYC).", "Together these used 28 vCPU-minutes."]}}